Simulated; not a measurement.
{"formula": "WMo5", "space_group": "C2/m", "property": "relaxed structure and formation energy", "method": {"name": "r²SCAN", "program": "dft", "known_error": "On alloys and other crystals with few anions or none in our tests, it missed measured formation enthalpies by 0.05 eV per atom and volumes by 1.5% on average. Its competing phases and elements may have used one too. Put on one zero, their energies agreed within 0.13 meV per atom in nine of ten, but about one magnetic run in fifty ended in another state."}, "notes": ["A learned potential took the relaxation's first steps, and DFT finished it. No distortion of lower symmetry was looked for, except any that an order of spins or orbitals brings, so the crystal may be unstable against one.", "The values with spin–orbit coupling rest on a further run, with no atom moved. All the others leave it out.", "The hull is built from a list of measured and predicted phases of these elements, in the same method. Most of those were relaxed by a learned potential and then loosely by DFT, which in a few left the potential's cell as it was.", "In our tests the cohesive energies of 22 transition metals missed by 0.4 eV per atom on average, and a compound carries its elements' errors in proportion.", "The states at the Fermi level are averaged over about 0.1 eV.", "A label such as Mo1 counts that element's sites, in the structure's order.", "The formation energy is relative to bcc W and bcc Mo."], "caution": "Some of these results are doubtful; see the notes after them.", "values": {"formation_energy_eV_per_atom": 0.001, "energy_above_hull_meV_per_atom": 3, "cohesive_energy_eV_per_atom": 6.02, "band_gap_eV": 0.0, "states_at_fermi_level_per_eV_per_atom": 0.51, "unenhanced_sommerfeld_coefficient_mJ_per_K2_per_mol_of_atoms": 1.2, "density_g_per_cm3": 11.71, "volume_Å3_per_atom": 15.69, "magnetic_order": "none", "formation_energy_with_spin_orbit_eV_per_atom": 0.005, "band_gap_with_spin_orbit_eV": 0.0, "states_at_fermi_level_with_spin_orbit_per_eV_per_atom": 0.51, "dimensions_of_bonding": 3, "is_polar": false, "nearest_neighbours_Å": {"Mo–Mo": 2.73, "W–Mo": 2.73}, "neighbours": {"W": "14 Mo (6 at 2.73, 2 at 2.74 and 6 at 3.15 Å)", "Mo1": "12 Mo (6 at 2.73 and 6 at 3.15 Å) and 2 W at 2.74 Å", "Mo2": "11 Mo (6 at 2.73 to 2.74 and 5 at 3.15 to 3.16 Å) and 3 W (2 at 2.73 and 1 at 3.15 Å)", "Mo3": "11 Mo (7 at 2.73 to 2.74 and 4 at 3.15 to 3.16 Å) and 3 W (1 at 2.73 and 2 at 3.15 Å)"}, "lowest_mixture_of_other_formulas": [{"formula": "Mo", "share_of_atoms": 0.667}, {"formula": "WMo", "space_group": "Pm-3m", "share_of_atoms": 0.333, "formation_energy_eV_per_atom": -0.008, "structure_is_from": "OQMD"}], "energy_above_that_mixture_meV_per_atom": 3}, "structure": {"cell": {"a": 9.462, "b": 4.457, "c": 5.473, "beta": 125.34}, "sites": [["W", "2a", 0, 0, 0], ["Mo", "2c", 0, 0, 0.5], ["Mo", "4i", 0.333, 0, -0.0001], ["Mo", "4i", 0.3336, 0, 0.5014]], "relaxed_in": "r²SCAN", "before_relaxation": {"source": "a calculated one from the Alexandria database", "space_group": "C2/m", "cell": {"a": 9.499, "b": 4.493, "c": 5.452, "beta": 125.01}, "sites": [["W", "2a", 0, 0, 0], ["Mo", "2c", 0, 0, 0.5], ["Mo", "4i", 0.3332, 0, 0.0002], ["Mo", "4i", 0.3334, 0, 0.5008]]}}, "notes_on_the_results": {"notes": ["Another structure of this formula, one from Alexandria in space group Cmmm, lies 2 meV per atom above the crystal, which counts as a tie, and has nearly the same volume.", "No lower state came from starting with parallel spins."]}, "run_times": {"relaxation_and_ground_state": ["The learned potential PET-MAD, first guess at the structure, which DFT may not use (6 atoms): 12 s on 4 vCPUs (AMD EPYC).", "r²SCAN single point, 5 runs (6 atoms): from 5 s (384 k-points, light settings) to 17 s (972 k-points) on 4 vCPUs (AMD EPYC), summing to 54 s.", "r²SCAN relaxation, 2 runs (6 atoms, 6 steps): 10 s (420 k-points) and 14 s (972 k-points) on 16 vCPUs (AMD EPYC).", "r²SCAN single point with band energies (6 atoms, 525 k-points, bands at 614 k-points): 10 s on 16 vCPUs (AMD EPYC).", "r²SCAN single point with density of states (6 atoms, 240 k-points, 1,920-point k-mesh for the density of states): 9 s on 16 vCPUs (AMD EPYC).", "r²SCAN+SOC single point with density of states (6 atoms, 240 k-points, 1,920-point k-mesh for the density of states): 26 s on 16 vCPUs (AMD EPYC).", "Together these used 23 vCPU-minutes."]}}